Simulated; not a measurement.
{"formula": "Na2IrO3", "space_group": "C2/m", "property": "formation and cohesive energy", "units": {"formation energy": "eV per atom", "cohesive energy": "eV per atom"}, "notes": ["These energies are for 0 K, without zero-point motion, and without spin–orbit coupling unless their method names it.", "The starting structure is a calculated one from the Materials Project, with 12 atoms in the primitive cell.", "Each ground state has the lowest of a few collinear magnetic orders, which needn't be the real crystal's.", "A method without structure_from relaxed the crystal itself. Its time sums all of its runs on this crystal, with any search of magnetic orders. A method with structure_from starts from that ground state, whose runs its time leaves out, and so does one with relaxed_again_from, which then relaxes the crystal by its own method. Runs on elements and free atoms, which many crystals share, are mostly left out too. Machines differ, so like runs' times can differ severalfold. K-points are counted before symmetry."], "notes_on_several_methods": [{"methods": ["LDA", "BLYP", "PBE", "PBEsol", "revPBE", "RPBE", "BEEF-vdW", "optB86b-vdW", "optB88-vdW", "PBE+D3", "rev-vdW-DF2", "revPBE+D3", "rVV10", "vdW-DF-cx", "vdW-DF2", "vdW-DF3-opt2", "MS2", "revTPSS", "r²SCAN", "r²SCAN+D3", "r²SCAN+D4", "r²SCAN+rVV10", "SCAN", "r²SCAN+rVV10, corrected for spin–orbit coupling", "r²SCAN, corrected for spin–orbit coupling"], "note": "The ground state's runs didn't search the filling of the open d or f shell, so a state of lower energy, perhaps with a gap, may have been missed."}], "calculated": {"the local density approximation": [{"method": "LDA", "program": "our DFT code", "notes": ["Its PAW files were made for PBE, and in tests two programs' LDA formation energies typically differed by 0.01 eV per atom, and by 0.02 in oxides."], "values": {"formation energy": -1.464}, "magnetic_order": "ferromagnetic, undecided", "vCPU_hours": 1.1, "longest_run": "Our DFT code, LDA single point (12 atoms, 160 k-points, spin-polarised, light settings): 46 s on 4 vCPUs (AMD EPYC)"}], "GGAs": [{"method": "BLYP", "program": "our DFT code", "values": {"formation energy": -1.331}, "magnetic_order": "antiferromagnetic, undecided", "vCPU_hours": 0.9, "longest_run": "Our DFT code, BLYP single point (12 atoms, 135 k-points, spin-polarised, light settings): 55 s on 4 vCPUs (AMD EPYC)"}, {"method": "PBE", "program": "our DFT code", "values": {"formation energy": -1.189}, "magnetic_order": "antiferromagnetic, undecided", "vCPU_hours": 0.96, "longest_run": "Our DFT code, PBE single point (12 atoms, 135 k-points, spin-polarised, light settings): 49 s on 4 vCPUs (AMD EPYC)"}, {"method": "PBEsol", "program": "our DFT code", "values": {"formation energy": -1.235}, "magnetic_order": "ferromagnetic, undecided", "vCPU_hours": 1.1, "longest_run": "Our DFT code, PBEsol single point (12 atoms, 135 k-points, spin-polarised, light settings): 95 s on 4 vCPUs (AMD EPYC)"}, {"method": "revPBE", "program": "our DFT code", "values": {"formation energy": -1.063}, "magnetic_order": "antiferromagnetic, undecided", "vCPU_hours": 0.89, "longest_run": "Our DFT code, revPBE single point (12 atoms, 135 k-points, spin-polarised, light settings): 47 s on 4 vCPUs (AMD EPYC)"}, {"method": "RPBE", "program": "our DFT code", "values": {"formation energy": -1.056}, "magnetic_order": "antiferromagnetic, undecided", "vCPU_hours": 1.2, "longest_run": "Our DFT code, RPBE single point with band energies (24 atoms, 324 k-points, bands at 247 k-points, spin-polarised): 61 s on 16 vCPUs (Intel Xeon)"}], "GGAs with dispersion forces": [{"method": "BEEF-vdW", "program": "VASP 6.6.1", "values": {"formation energy": -1.227}, "magnetic_order": "ferromagnetic, undecided"}, {"method": "optB86b-vdW", "program": "VASP 6.6.1", "values": {"formation energy": -1.339}, "magnetic_order": "ferromagnetic, undecided"}, {"method": "optB88-vdW", "program": "VASP 6.6.1", "values": {"formation energy": -1.429}, "magnetic_order": "ferromagnetic, undecided"}, {"method": "PBE+D3", "program": "our DFT code", "values": {"formation energy": -1.258}, "magnetic_order": "ferromagnetic, undecided", "vCPU_hours": 1.0, "longest_run": "Our DFT code, PBE+D3 single point (24 atoms, 96 k-points, spin-polarised, light settings): 23 s on 16 vCPUs (AMD EPYC)"}, {"method": "rev-vdW-DF2", "program": "VASP 6.6.1", "values": {"formation energy": -1.321}, "magnetic_order": "ferromagnetic, undecided"}, {"method": "revPBE+D3", "program": "our DFT code", "values": {"formation energy": -1.196}, "magnetic_order": "ferromagnetic, undecided", "vCPU_hours": 0.96, "longest_run": "Our DFT code, revPBE+D3 single point (24 atoms, 405 k-points, spin-polarised): 24 s on 16 vCPUs (AMD EPYC)"}, {"method": "rVV10", "program": "VASP 6.6.1", "values": {"formation energy": -1.391}, "magnetic_order": "ferromagnetic, undecided"}, {"method": "vdW-DF-cx", "program": "VASP 6.6.1", "values": {"formation energy": -1.266}, "magnetic_order": "ferromagnetic, undecided"}, {"method": "vdW-DF2", "program": "VASP 6.6.1", "values": {"formation energy": -1.527}, "magnetic_order": "ferromagnetic, undecided"}, {"method": "vdW-DF3-opt2", "program": "VASP 6.6.1", "values": {"formation energy": -1.351}, "magnetic_order": "ferromagnetic, undecided"}], "meta-GGAs": [{"method": "LAK", "program": "VASP 6.6.1", "values": {"formation energy": -1.475}, "magnetic_order": "ferromagnetic, undecided"}, {"method": "MS2", "program": "VASP 6.6.1", "notes": ["In our tests on magnetic metals, MS2's runs in VASP on one structure settled in states up to 0.17 eV per atom apart."], "values": {"formation energy": -1.225}, "magnetic_order": "ferromagnetic, undecided"}, {"method": "revTPSS", "program": "VASP 6.6.1", "notes": ["In our tests this functional took one or more elements, which it isn't run on, to energies that seem too low by over 0.1 eV per atom. A compound could do the same."], "values": {"formation energy": -1.168}, "magnetic_order": "ferromagnetic, undecided"}, {"method": "r²SCAN", "program": "our DFT code", "values": {"formation energy": -1.372, "cohesive energy": 4.34}, "magnetic_order": "antiferromagnetic, undecided", "vCPU_hours": 1.5, "H100_GPU_hours": 0.0033, "longest_run": "Our DFT code, r²SCAN single point with band energies (24 atoms, 405 k-points, bands at 244 k-points, spin-polarised): 1.9 min on 16 vCPUs (Intel Xeon)"}, {"method": "r²SCAN+D3", "program": "our DFT code", "values": {"formation energy": -1.41}, "magnetic_order": "antiferromagnetic, undecided", "vCPU_hours": 1.5, "longest_run": "Our DFT code, r²SCAN+D3 single point with band energies (24 atoms, 405 k-points, bands at 18 k-points, spin-polarised): 63 s on 16 vCPUs (Intel Xeon)"}, {"method": "r²SCAN+D4", "program": "our DFT code", "values": {"formation energy": -1.387}, "magnetic_order": "antiferromagnetic, undecided", "vCPU_hours": 1.2, "longest_run": "Our DFT code, r²SCAN+D4 single point with band energies (24 atoms, 405 k-points, bands at 244 k-points, spin-polarised): 46 s on 16 vCPUs (AMD EPYC)"}, {"method": "r²SCAN+rVV10", "program": "our DFT code", "values": {"formation energy": -1.4, "cohesive energy": 4.47}, "magnetic_order": "antiferromagnetic, undecided", "vCPU_hours": 1.7, "longest_run": "Our DFT code, r²SCAN+rVV10 single point with density of states (24 atoms, 75 k-points, 600-point k-mesh for the density of states, spin-polarised): 66 s on 16 vCPUs (Intel Xeon)"}, {"method": "SCAN", "program": "VASP 6.6.1", "values": {"formation energy": -1.409}, "magnetic_order": "ferromagnetic, undecided"}, {"method": "r²SCAN+rVV10, corrected for spin–orbit coupling", "program": "our DFT code", "structure_from": "r²SCAN+rVV10", "spin_orbit_shift_from": {"formation energy": "r²SCAN+rVV10+SOC in our DFT code"}, "values": {"formation energy": -1.425}, "vCPU_hours": 1.9, "longest_run": "Our DFT code, r²SCAN+rVV10+SOC single point with density of states (24 atoms, 75 k-points, 600-point k-mesh for the density of states): 5.2 min on 16 vCPUs (AMD EPYC)"}, {"method": "r²SCAN, corrected for spin–orbit coupling", "program": "our DFT code", "structure_from": "r²SCAN", "spin_orbit_shift_from": {"formation energy": "r²SCAN+SOC in our DFT code"}, "values": {"formation energy": -1.398}, "vCPU_hours": 1.7, "longest_run": "Our DFT code, r²SCAN+SOC single point with density of states (24 atoms, 75 k-points, 600-point k-mesh for the density of states): 5.1 min on 16 vCPUs (AMD EPYC)"}], "hybrid functionals": [{"method": "B3LYP", "program": "our DFT code", "values": {"formation energy": -1.393}, "magnetic_order": "ferromagnetic", "vCPU_hours": 74, "H100_GPU_hours": 0.0011, "longest_run": "Our DFT code, B3LYP relaxation (24 atoms, 72 k-points, spin-polarised, 10 steps): 83 min on 32 vCPUs (AMD EPYC)"}, {"method": "HSE06", "program": "our DFT code", "values": {"formation energy": -1.222}, "magnetic_order": "ferromagnetic", "vCPU_hours": 96, "H100_GPU_hours": 0.0011, "longest_run": "Our DFT code, HSE06 relaxation (24 atoms, 72 k-points, spin-polarised, 8 steps): 1.9 h on 32 vCPUs (AMD EPYC)"}, {"method": "HSE06+D3", "program": "our DFT code", "values": {"formation energy": -1.297}, "magnetic_order": "ferromagnetic", "vCPU_hours": 52, "longest_run": "Our DFT code, HSE06+D3 relaxation (24 atoms, 72 k-points, spin-polarised, 7 steps): 46 min on 32 vCPUs (AMD EPYC)"}, {"method": "HSEsol", "program": "our DFT code", "values": {"formation energy": -1.275}, "magnetic_order": "ferromagnetic", "vCPU_hours": 124, "H100_GPU_hours": 0.0011, "longest_run": "Our DFT code, HSEsol relaxation (24 atoms, 72 k-points, spin-polarised, 9 steps): 97 min on 32 vCPUs (Intel Xeon)"}, {"method": "PBE0", "program": "our DFT code", "values": {"formation energy": -1.244}, "magnetic_order": "ferromagnetic", "vCPU_hours": 78, "H100_GPU_hours": 0.0011, "longest_run": "Our DFT code, PBE0 relaxation (24 atoms, 72 k-points, spin-polarised, 8 steps): 85 min on 32 vCPUs (AMD EPYC)"}, {"method": "r²SCAN0", "program": "our DFT code", "values": {"formation energy": -1.384}, "magnetic_order": "ferromagnetic", "vCPU_hours": 84, "H100_GPU_hours": 0.0011, "longest_run": "Our DFT code, r²SCAN0 relaxation (24 atoms, 72 k-points, spin-polarised, 8 steps): 84 min on 32 vCPUs (Intel Xeon)"}, {"method": "r²SCANh", "program": "our DFT code", "values": {"formation energy": -1.364}, "magnetic_order": "ferromagnetic", "vCPU_hours": 68, "H100_GPU_hours": 0.0011, "longest_run": "Our DFT code, r²SCANh relaxation (24 atoms, 72 k-points, spin-polarised, 9 steps): 65 min on 32 vCPUs (AMD EPYC)"}, {"method": "HSE06, corrected for spin–orbit coupling", "program": "our DFT code", "structure_from": "HSE06", "spin_orbit_shift_from": {"formation energy": "r²SCAN+SOC in our DFT code"}, "values": {"formation energy": -1.247}, "vCPU_hours": 0.85, "longest_run": "Our DFT code, r²SCAN+SOC single point with density of states (12 atoms, 180 k-points, 1,440-point k-mesh for the density of states): 2.4 min on 16 vCPUs (AMD EPYC)"}]}, "without_a_value": [{"methods": ["AM05 in VASP"], "why": "It ran, and gave no value of this that we count. Its report says: Elemental O couldn't be calculated in AM05, so there is no formation energy."}, {"methods": ["r²SCAN-L in VASP"], "why": "Our set-up doesn't run it."}, {"methods": ["OFR2 in VASP"], "why": "Our set-up doesn't run it."}]}